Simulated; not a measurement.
{"formula": "RhPt2Ga8", "space_group": "C2/m", "property": "plasma frequency and Fermi velocity", "method": {"name": "r²SCAN", "program": "The DFT code and BoltzTraP2 26.3.1", "known_error": "In our tests on 28 metals, its plasma frequencies missed the measured ones by 13% in the median and were mostly too high, most of all in the magnets Fe and FeSn, at 1.7 and 2.6 times the measured."}, "notes": ["BoltzTraP2 interpolated the bands from 2731 irreducible k-points. The sums over the Fermi surface are at 300 K, without spin–orbit coupling. The plasma frequency is Drude's, unscreened. All electrons are taken to have one mean free path λ, which isn't calculated. Correlations that make electrons heavier are left out."], "values": {"plasma_frequency_eV": 4.59, "rms_fermi_velocity_1e5_m_per_s": 6.58, "resistivity_times_mean_free_path_1e-16_ohm_m2": 17.0, "lowest_plasma_frequency_eV": 4.06, "highest_plasma_frequency_eV": 5.24, "resistivity_times_mean_free_path_along_best_axis_1e-16_ohm_m2": 14.7, "resistivity_times_mean_free_path_along_worst_axis_1e-16_ohm_m2": 18.5}, "structure": {"cell": {"a": 19.13, "b": 3.174, "c": 6.079, "beta": 102.77}, "sites": [["Rh", "2a", 0, 0, 0], ["Pt", "4i", 0.3352, 0, 0.3513], ["Ga", "4i", 0.0975, 0, 0.3481], ["Ga", "4i", 0.1405, 0, 0.9639], ["Ga", "4i", 0.2752, 0, 0.7085], ["Ga", "4i", 0.4688, 0, 0.2889]], "relaxed_in": "r²SCAN", "starting_structure": "a calculated one from the Alexandria database"}, "ground_state": {"method": "r²SCAN", "program": "dft", "energy_above_hull_meV_per_atom": 87, "magnetic_order": "none"}, "notes_on_the_results": {"notes": ["The plasma frequency is 5.24 eV at 15° from [101], 4.39 at 21° from c and 4.06 along b, with a root mean square of 4.59. On their own k-mesh, these sums have 0.30 states per eV and atom at the Fermi level.", "The resistivity times λ is 14.7 × 10⁻¹⁶ Ω m² at 19° from [101] and 18.5 across that direction, with a harmonic mean of 17.0."]}, "run_times": {"this_property": ["r²SCAN single point with band energies, 8 runs (11 atoms, 288 k-points): from 15 s (bands at 138 k-points) to 40 s (bands at 1,365 k-points) on 16 vCPUs (AMD EPYC), summing to 3.3 min.", "BoltzTraP2, band interpolation and Boltzmann transport, 4 runs (11 atoms, 5 bands): from 6 s (138 irreducible k-points) to 43 s (2,731 irreducible k-points) on 4 vCPUs (AMD EPYC), summing to 68 s.", "Together these used 57 vCPU-minutes."]}}